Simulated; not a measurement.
{"formula": "Na2MgInF7", "space_group": "Pnma", "property": "orbital make-up of the electronic states", "method": {"name": "r²SCAN, with Löwdin's projections of the states", "program": "our DFT code", "known_error": "In our tests on 61 crystals, our DFT code and VASP agreed within 0.05 eV on a centre and 1 point on a share nine times in ten, but another choice of orbitals often changes a share by 10 to 60% of itself, and typically moves a centre by 0.1 eV, or by 0.3 for an early metal's d and 0.7 for a metal's p."}, "notes": ["Our DFT code projects the states on free atoms' orbitals, made orthogonal by Löwdin's method, and our own script averages over energy, so counts and shares are approximate.", "A shell's centre is the mean energy of the middle 80% of its filled states, over all its element's atoms, and its marks are the means around their 10% and 90% points. Its count includes its share of the bonds, so a formally empty shell has one too.", "What a shell has below the lowest energy that is counted, as in the 2s bands of N, O and F, is left out, so its count can be short.", "Energies are from the valence-band top, and states are counted down to −12 eV, or −17 for In 5s. A shell may have gaps between its marks, so its centre is a mean and needn't be a level. Weight in a distant band can pull a mark far out, and the centre too.", "The shares of the highest filled and the lowest empty state are means over any states that are degenerate with them. Those within 0.3 eV can differ, since a flatter band nearby can outweigh that state.", "These states are calculated without spin–orbit coupling, which would split In 5p.", "The remaining notes are on the crystal's structure and ground state.", "The gap of a halide in r²SCAN is typically 25 to 35% too narrow, by our tests."], "caution": "Some of these results are doubtful; see the notes after them.", "values": {"filled_shells": {"In 5s": {"electrons_per_atom": 0.4, "centre_eV": -3.83, "lower_mark_eV": -4.0, "upper_mark_eV": -3.2}, "In 5p": {"electrons_per_atom": 0.5, "centre_eV": -2.26, "lower_mark_eV": -2.8, "upper_mark_eV": -1.3}, "F 2p": {"electrons_per_atom": 5.7, "centre_eV": -1.16, "lower_mark_eV": -2.8, "upper_mark_eV": -0.2}}, "shares_within_0.3_eV_of_the_valence_band_top_percent": {"F 2p": 99, "the rest": 1}, "shares_within_0.3_eV_of_the_conduction_band_bottom_percent": {"In 5s": 33, "F 2p": 10, "In 5p": 1, "the rest": 56}, "shares_of_the_highest_filled_state_percent": {"F 2p": 100}, "shares_of_the_lowest_empty_state_percent": {"In 5s": 31, "F 2p": 8, "In 5p": 1, "the rest": 60}}, "structure": {"cell": {"a": 10.229, "b": 7.282, "c": 7.459}, "sites": [["Na", "4a", 0, 0, 0], ["Na", "4c", 0.232, 0.25, 0.2584], ["Mg", "4b", 0, 0, 0.5], ["In", "4c", 0.2263, 0.25, 0.7321], ["F", "4c", 0.0661, 0.25, 0.4872], ["F", "4c", 0.1367, 0.25, 0.9836], ["F", "4c", 0.3451, 0.25, 0.5101], ["F", "8d", 0.1248, -0.007, 0.704], ["F", "8d", 0.1353, 0.5538, 0.3207]], "relaxed_in": "r²SCAN", "starting_structure": "a measured one from the Crystallography Open Database"}, "ground_state": {"method": "r²SCAN", "program": "our DFT code", "energy_above_hull_meV_per_atom": 0, "magnetic_order": "none"}, "notes_on_the_results": {"notes": ["The rest of the states lies in shells that aren't named, such as most elements' outer s, or in no orbital, as between the atoms. At the conduction-band bottom it is so large that the named shells are a poor description. Most metals' empty p shells aren't projected on, so their neighbours' counts and shares take in part of that weight.", "The remaining notes are on the crystal's structure and ground state.", "The crystal's relaxation moved far from the starting structure."]}, "run_times": {"this_property": ["Our DFT code, r²SCAN single point with density of states (44 atoms, 48 k-points, 384-point k-mesh for the density of states): 90 s on 16 vCPUs (AMD EPYC)."]}}